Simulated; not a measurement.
{"formula": "RuIn3", "space_group": "P4_2/mnm", "property": "core-level binding energy in X-ray photoemission", "of": {"line": "In 3d5/2"}, "method": {"name": "HSE06 without the valence electrons' spin–orbit coupling, with a core electron taken out of one atom in a supercell of 32 atoms, and the valence electrons relaxed (ΔSCF)", "program": "dft", "known_error": "In our tests without moments, this calculation in HSE06 put 15 measured lines of elements past Ti too low by 0.4 to 2.8 eV, so only differences between one element's crystals should be set against measurements."}, "notes": ["The hole leaves the supercell charged. The DFT code adds 0.11 eV for its periodic images, with the electrons' permittivity of 21.6 to 21.7 that it gives in r²SCAN.", "Counted from the valence band's top, an energy tells as much of that top as of the atom's charge, and a spectrum that is counted from the Fermi level would lie higher.", "The sites of In are numbered as the structure lists them, and a value without a site is the mean over its atoms.", "The energies are the calculation's own, with no measured line to set their scale. In the supercell, the DFT code's search for a lower state of the electrons was off. Satellites, vibrations and surfaces are left out.", "The remaining notes are on the crystal's structure and ground state.", "In an intermetallic compound, boride, carbide or silicide of a transition metal, the gap in r²SCAN can be too wide as well as too narrow."], "structure": {"cell": {"a": 7.023, "c": 7.298}, "sites": [["Ru", "4f", 0.1561, 0.1561, 0], ["In", "4c", 0, 0.5, 0], ["In", "8j", 0.3449, 0.3449, 0.2636]], "relaxed_in": "r²SCAN", "starting_structure": "a calculated one from the Materials Project"}, "values": {"binding_energy_from_the_valence_band_top_eV": 441.16, "binding_energy_from_the_valence_band_top_by_site_eV": {"In1": 441.29, "In2": 441.1}, "counted_from": "the valence band's top"}, "ground_state": {"method": "r²SCAN", "program": "dft", "energy_above_hull_meV_per_atom": 0, "magnetic_order": "none"}, "notes_on_the_results": {"notes": ["The same calculation in plain r²SCAN gives a mean of 443.63 eV. Part of that difference is the core's own, and alike in all of the element's crystals.", "The energies include +0.08 eV, by which a finer search of the k-points moves their zero in the ground state's own functional."]}, "run_times": {"this_property": ["HSE06 single point (16 atoms, 32 k-points): 20 s on 16 vCPUs (AMD EPYC).", "r²SCAN DFPT permittivity and Born charges with their ground state (16 atoms, 5×5×5 k-mesh, 5×5×5 k-mesh for the density and further k-points of its own for the field's response): 40 s on 16 vCPUs (Intel Xeon).", "pydefect, image-charge correction: 2 s on 4 vCPUs (AMD EPYC).", "HSE06 ΔSCF core-level binding energy from a ground state and a spin-polarised core-hole run, 2 runs (32 atoms, 16 k-points): 13 to 14 min each on 32 vCPUs (AMD EPYC).", "r²SCAN single point (16 atoms, 32 k-points): 9 s on 4 vCPUs (AMD EPYC).", "r²SCAN ΔSCF core-level binding energy from a ground state and a spin-polarised core-hole run, 2 runs (32 atoms, 16 k-points): 36 to 43 s each on 16 vCPUs (AMD EPYC).", "Together these used 15 vCPU-hours."]}}